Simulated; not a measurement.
{"formula": "TiPdCuAu", "space_group": "I-4m2", "property": "electric field gradients and quadrupole couplings", "method": {"name": "r²SCAN", "program": "our DFT code", "known_error": "These runs use our DFT code's usual PAW data, as the ground state did."}, "notes": ["The gradients are for atoms at rest. Vzz is the tensor's principal value of largest size. A coupling is the size of eQVzz/h, for the isotope's tabulated quadrupole moment Q (Stone, IAEA, INDC(NDS)-0833, 2021).", "Spin–orbit coupling is left out, which can move the gradients at and beside Au. In our tests it moved some heavy elements' by next to nothing, and Bi's in Bi₂Se₃ by over half.", "The gradients are those of the magnetic state, whose order, uneven filling of the orbitals or slight distortion can give a site a gradient or an asymmetry that the structure's symmetry forbids. Where it makes a site's atoms differ, the largest is given. An NQR line leaves out the hyperfine field of that order, which would split it.", "The remaining notes are on the crystal's structure and ground state.", "r²SCAN can give a metal moments that are too large, or that the real one lacks, and can choose the wrong order."], "caution": "Some of these results are doubtful; see the notes after them.", "structure": {"cell": {"a": 3.797, "c": 8.218}, "sites": [["Ti", "2a", 0, 0, 0], ["Pd", "2b", 0, 0, 0.5], ["Cu", "2c", 0, 0.5, 0.25], ["Au", "2d", 0, 0.5, 0.75]], "relaxed_in": "r²SCAN", "starting_structure": "a calculated one from the Alexandria database"}, "values": {"sites": {"Ti": {"Vzz_1e21_V_per_m2": 3.51, "asymmetry": 0.0, "isotope": "49Ti", "quadrupole_coupling_size_MHz": 21.0, "highest_NQR_line_MHz": 4.49}, "Pd": {"Vzz_1e21_V_per_m2": -5.32, "asymmetry": 0.0, "isotope": "105Pd", "quadrupole_coupling_size_MHz": 84.9, "highest_NQR_line_MHz": 25.5}, "Cu": {"Vzz_1e21_V_per_m2": -0.07, "asymmetry": 0.0, "isotope": "63Cu", "quadrupole_coupling_size_MHz": 0.38, "highest_NQR_line_MHz": 0.19}, "Au": {"Vzz_1e21_V_per_m2": -12.4, "asymmetry": 0.0, "Vzz_axis": "along c", "isotope": "197Au", "quadrupole_coupling_size_MHz": 164, "highest_NQR_line_MHz": 82.1}}}, "ground_state": {"method": "r²SCAN", "program": "our DFT code", "energy_above_hull_meV_per_atom": 84, "magnetic_order": "ferromagnetic", "kind_of_order_is_decided_in_this_method": false}, "notes_on_the_results": {"notes": ["By Löwdin's projections in our DFT code, Au's d orbitals hold 9.60 electrons, and dxy + dx²−y² − (dxz + dyz)/2 − dz² is +0.02, with z along the axis of Vzz. These counts move charge from anions to cations, so they compare only between sites with like neighbours, and to about 0.03 electron. A positive imbalance makes Vzz more positive, but uneven p orbitals, which aren't counted, often outweigh it.", "The gradient at Pd is what is left of large parts that cancel. In our repeats of gradients over 0.3 × 10²¹ V/m² that passed our other checks, our DFT code's and VASP's sizes differed by over a quarter at 3 of 36 sites of Pd.", "The gradient at Au is less sure than the known error says. Those of linear gold(I) were 11 to 38% too small, and those of square-planar gold(III) up to 1.9 mm/s off, most of all where the measured one is near zero.", "At Ti, Pd and Cu, a coarser mesh of k-points may change the gradient by up to a quarter, or by 0.04 × 10²¹ V/m² where it is small.", "The remaining notes are on the crystal's structure and ground state.", "The magnetic order is undecided, since the lowest states are too close to rank with confidence."]}, "run_times": {"this_property": ["Our DFT code, r²SCAN single point with electric field gradients (4 atoms, 18,000 k-points, spin-polarised): 3.0 min on 16 vCPUs (Intel Xeon).", "Our DFT code, r²SCAN single point with electric field gradients on a coarser k-mesh as a check (4 atoms, 6,912 k-points, spin-polarised): 2.1 min on 4 vCPUs (Intel Xeon).", "Our DFT code, r²SCAN single point (4 atoms, 3,888 k-points, spin-polarised): 2.0 min on 4 vCPUs (AMD EPYC).", "Together these used 65 vCPU-minutes."]}}